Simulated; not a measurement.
{"formula": "Hf2TiIr2In3", "space_group": "Amm2", "property": "relaxed structure and formation energy", "method": {"name": "r²SCAN", "program": "dft", "known_error": "On alloys and other crystals with few anions or none in our tests, it missed measured formation enthalpies by 0.05 eV per atom and volumes by 1.5% on average. Its competing phases and elements may have used any of our builds. Put on one zero, their energies agreed within 0.13 meV per atom in nine of ten, but about one magnetic run in fifty ended in another state."}, "notes": ["A learned potential took the relaxation's first steps, and DFT finished it. No distortion of lower symmetry was looked for, except any that an order of spins or orbitals brings, so the crystal may be unstable against one.", "The values with spin–orbit coupling rest on a further run, with no atom moved. All the others leave it out.", "The hull is built from a list of measured and predicted phases of these elements, in the same method. Most of those were relaxed by a learned potential and then loosely by DFT, which in a few left the potential's cell as it was.", "In our tests the cohesive energies of 22 transition metals missed by 0.4 eV per atom on average, and a compound carries its elements' errors in proportion.", "The states at the Fermi level are averaged over about 0.1 eV.", "A label such as In1 counts that element's sites, in the structure's order.", "Our list of phases has no other structure of this formula, so none was compared."], "structure": {"cell": {"a": 3.158, "b": 12.973, "c": 7.436}, "sites": [["Hf", "4d", 0, 0.2101, 0], ["Ti", "2a", 0, 0, 0.37], ["Ir", "4e", 0.5, 0.1625, 0.2933], ["In", "2b", 0.5, 0, 0.0274], ["In", "4e", 0.5, 0.1139, 0.673]], "relaxed_in": "r²SCAN", "before_relaxation": {"source": "a calculated one from the Open Quantum Materials Database", "space_group": "Amm2", "cell": {"a": 3.159, "b": 13.057, "c": 7.476}, "sites": [["Hf", "4d", 0, 0.2101, 0], ["Ti", "2a", 0, 0, 0.3717], ["Ir", "4e", 0.5, 0.1625, 0.2936], ["In", "2b", 0.5, 0, 0.0288], ["In", "4e", 0.5, 0.1137, 0.673]]}}, "values": {"formation_energy_eV_per_atom": -0.652, "energy_above_hull_meV_per_atom": 14, "cohesive_energy_eV_per_atom": 5.51, "band_gap_eV": 0.0, "states_at_fermi_level_per_eV_per_atom": 0.27, "unenhanced_sommerfeld_coefficient_mJ_per_K2_per_mol_of_atoms": 0.64, "density_g_per_cm3": 12.36, "volume_Å3_per_atom": 19.04, "magnetic_order": "none", "formation_energy_with_spin_orbit_eV_per_atom": -0.654, "band_gap_with_spin_orbit_eV": 0.0, "states_at_fermi_level_with_spin_orbit_per_eV_per_atom": 0.26, "dimensions_of_bonding": 3, "is_polar": true, "nearest_neighbours_Å": {"Ti–Ir": 2.69, "Hf–Ir": 2.75, "Ir–In": 2.89}, "neighbours": {"Hf": "4 Ir (2 at 2.75 and 2 at 2.76 Å), 6 In (2 at 3.06 and 4 at 3.16 Å) and 2 Hf at 3.16 Å", "Ti": "4 Ir at 2.69 Å, 6 In (2 at 3.00 and 4 at 3.12 Å) and 2 Ti at 3.16 Å", "Ir": "2 Ti at 2.69 Å, 4 Hf (2 at 2.75 and 2 at 2.76 Å), 3 In (2 at 2.89 and 1 at 3.04 Å) and 2 Ir at 3.16 Å", "In1": "2 Ir at 2.89 Å, 2 Ti at 3.00 Å, 4 In (2 at 3.02 and 2 at 3.16 Å) and 4 Hf at 3.16 Å", "In2": "2 Ir at 2.89 and 3.04 Å, 4 In (1 at 2.95, 1 at 3.02 and 2 at 3.16 Å), 4 Hf (2 at 3.06 and 2 at 3.16 Å) and 2 Ti at 3.12 Å"}, "shortest_distances_of_other_pairs_Å": {"Hf–Ti": 3.87}, "lowest_mixture_of_other_formulas": [{"formula": "Hf3Ir2In3", "space_group": "P-62m", "share_of_atoms": 0.667, "formation_energy_eV_per_atom": -0.692, "structure_is_from": "OQMD"}, {"formula": "Ti3Ir2In3", "space_group": "P-62m", "share_of_atoms": 0.333, "formation_energy_eV_per_atom": -0.617, "structure_is_by_analogy": true}], "energy_above_that_mixture_meV_per_atom": 14}, "notes_on_the_results": {"notes": ["The formation energy is relative to hcp Hf, ω-Ti (lower in r²SCAN than its usual form), fcc Ir and tetragonal In.", "No lower state came from starting with parallel or opposed spins."]}, "run_times": {"relaxation_and_ground_state": ["The learned potential PET-MAD, first guess at the structure, which DFT may not use (8 atoms): 14 s on 4 vCPUs (AMD EPYC).", "r²SCAN single point, 9 runs (8 atoms): from 14 s (216 k-points, light settings) to 33 s (600 k-points) on 4 vCPUs (AMD EPYC), summing to 3.4 min.", "r²SCAN single point, 4 runs (16 atoms, spin-polarised, light settings): from 20 s (120 k-points) to 39 s (168 k-points) on 16 vCPUs (AMD EPYC), summing to 1.9 min.", "r²SCAN relaxation (8 atoms, 240 k-points, 6 steps): 11 s on 16 vCPUs (AMD EPYC).", "r²SCAN single point with band energies (8 atoms, 288 k-points, bands at 250 k-points): 20 s on 16 vCPUs (AMD EPYC).", "r²SCAN single point with density of states (8 atoms, 144 k-points, 1,152-point k-mesh for the density of states): 14 s on 16 vCPUs (AMD EPYC).", "r²SCAN+SOC single point with density of states (8 atoms, 144 k-points, 1,152-point k-mesh for the density of states): 44 s on 16 vCPUs (AMD EPYC).", "Together these used 69 vCPU-minutes."]}}